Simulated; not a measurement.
{"formula": "Mg3CdTe4", "space_group": "P-4m2", "property": "point defect", "of": {"defect": "Al on Mg's site", "site": ["Mg", "2f", 0.5, 0.5, 0.2484]}, "method": {"name": "HSE06 supercell at one k-point, with the atoms held where r²SCAN+rVV10 left them after a search in PBEsol, and corrected for its size", "program": "VASP 6.6.1, with our DFT code for the band gap and the permittivities, and pydefect 0.10.1 for the correction", "known_error": "Twenty donors' levels were 0.13 eV from measured ones on average, but the eight deeper than 0.1 eV were 0.3 off and the worst 1.2."}, "notes": ["Only the nearest neighbours are listed, so longer bonds may be left out.", "The remaining notes are on the crystal's structure and ground state.", "The gap in r²SCAN+rVV10 is typically 20 to 30% too narrow, by our tests.", "With spin–orbit coupling a gap in r²SCAN+rVV10 is usually too narrow, so it needn't be nearer the real one than the gap without."], "caution": "Some of these results are doubtful; see the notes after them.", "values": {"host_band_gap_eV": 2.77, "stable_charges": null, "transition_levels": [{"charges": "+1/-1", "above_valence_band_eV": null, "below_conduction_band_eV": null}]}, "structure": {"cell": {"a": 4.571, "c": 12.894}, "sites": [["Mg", "1a", 0, 0, 0], ["Mg", "2f", 0.5, 0.5, 0.2484], ["Cd", "1d", 0, 0, 0.5], ["Te", "2g", 0, 0.5, 0.1243], ["Te", "2g", 0, 0.5, 0.6285]], "relaxed_in": "r²SCAN+rVV10", "starting_structure": "a calculated one, made by putting other elements into a structure from the Materials Project or the Crystallography Open Database and relaxing it with the learned potential PET-OMat"}, "ground_state": {"method": "r²SCAN+rVV10", "program": "our DFT code", "energy_above_hull_meV_per_atom": 2, "magnetic_order": "none"}, "notes_on_the_results": {"notes": ["Charges from +1 to −1 were calculated, in a supercell of 48 atoms whose images lie 10.2 Å apart. There, at one mean-value k-point, away from Γ, VASP relaxed ten defect structures with PBEsol, and then, with r²SCAN+rVV10, the best at each charge that the defect held. A relaxation stops, often at its first step in the second functional, once it is predicted to gain under 4 meV more in the first or 8 meV in the second, and that gain is counted. One that runs out of steps may have up to 50 meV left. The size correction (after Kumagai and Oba) uses a static permittivity of 7.8 to 7.9 by axis. Of two sites it is on the one that is lowest at a charge of +1, by 0.05 eV in PBEsol. Its other charges were started only there, and on another site its levels may differ.", "VASP then ran HSE06 on four of the defect's structures and on the perfect cell, with the atoms held. Those are the states that were stable in r²SCAN or might become so, and the hybrid hasn't tested any other charge. The valence-band top is the perfect cell's highest level, moved by r²SCAN's step from its k-point to the true top, and the gap of 2.8 eV is HSE06's by our DFT code. These values leave out spin–orbit coupling, which narrows the ground state's gap by 0.25 eV.", "As the Fermi level rises through the gap, the defect's charge seems to go from +1 to −1. (+1/−1) isn't settled: at a charge of 0, the study in r²SCAN, with self-interaction taken out, traps its electron, and the hybrid binds it less than that study does, and by under 0.6 eV if at all, on a structure from that study. Whatever that state's energy, the charges +1 and −1 cross 2.55 eV above the valence-band top and 0.22 eV below the conduction-band bottom, so the donor level is at least that deep. The charge of −1 may not be stable at all, since the state at a charge of 0 may lie lower.", "Counting from the valence-band top, the study from r²SCAN+rVV10's energies, in the same gap, has (+1/0) at 2.41 eV; (0/−1) unsettled at 2.63 eV. That study's energy at a charge of 0 isn't plain r²SCAN's, whose self-interaction tends to spread a carrier. The trapped electron's energy is taken from its orbital, as calculated in the same structure without that carrier. Not all of that study's levels are settled.", "At a charge of +1, it has 4 Te at 2.65 Å, where Mg had 4 Te at 2.79 Å. At a charge of −1, it has 3 Te at 2.80 Å and 3 Mg at 3.07 to 3.13 Å, where Mg had 4 Te at 2.79 Å (of which 1 Te is now 4.41 Å away), and lies 1.9 Å off the site.", "With self-interaction taken out, the study in r²SCAN traps an electron 0.36 eV from the conduction-band bottom, at a charge of 0. Methods can differ by half an eV or more on such a carrier, even on one structure.", "These further numbers aren't settled. A state at a charge of 0 isn't counted, since a carrier is bound less than in r²SCAN with its self-interaction taken out. If it is counted, then by HSE06's own states, at +1, 0 and −1, the metastable (+1/0) lies 0.06 eV below the conduction-band bottom.", "HSE06 often makes so wide a gap too narrow, by a few tenths of an eV or, in the widest, by over 2 eV, so levels may lie further from one edge or both than is given, and one just inside the true gap may be missed."]}, "run_times": {"this_property": ["Our DFT code, r²SCAN single point, 2 runs (8 atoms): 7 s (32 k-points) and 13 s (128 k-points) on 4 vCPUs (Intel Xeon).", "Our DFT code, r²SCAN single point with band energies, 3 runs (8 atoms): from 9 s (32 k-points, bands at 3 k-points) to 15 s (147 k-points, bands at 4 k-points) on 4 vCPUs, summing to 38 s.", "Our DFT code, HSE06 single point with band energies (8 atoms, 36 k-points, bands at 2 k-points): 54 s on 16 vCPUs (AMD EPYC).", "Our DFT code, r²SCAN DFPT Γ-point phonons, permittivity and Born charges with their ground state (8 atoms, 72 k-points, further k-points of its own for the field's response): 49 s on 16 vCPUs (AMD EPYC).", "pydefect, finite-size charge corrections, 15 runs: 2 to 3 s each on 4 vCPUs, summing to 32 s.", "Its runs, timed or not, include those on the perfect crystal, and the semilocal search for the defect's structures."]}}